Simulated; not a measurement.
{"formula": "RhCu2", "space_group": "P-3m1", "property": "electric field gradients and quadrupole couplings", "method": {"name": "r²SCAN", "program": "dft", "known_error": "In our tests on 74 crystals, none a known magnet or with a U, 83 quadrupole couplings lay typically 10% from the measured ones, but small ones can be far off, and in four salts with nearly degenerate d orbitals Fe's Mössbauer splittings were mostly 1.6 to 3 times too large."}, "notes": ["The gradients are for atoms at rest. Vzz is the tensor's principal value of largest size. A coupling is the size of eQVzz/h, for the isotope's tabulated quadrupole moment Q (Stone, IAEA, INDC(NDS)-0833, 2021).", "The gradients are those of the magnetic state, whose order, uneven filling of the orbitals or slight distortion can give a site a gradient or an asymmetry that the structure's symmetry forbids. Where it makes a site's atoms differ, the largest is given. An NQR line leaves out the hyperfine field of that order, which would split it."], "caution": "Some of these results are doubtful; see the notes after them.", "values": {"sites": {"Rh": {"Vzz_1e21_V_per_m2": -3.71, "asymmetry": 0.0}, "Cu": {"Vzz_1e21_V_per_m2": -0.92, "asymmetry": 0.0, "Vzz_axis": "along c", "isotope": "63Cu", "quadrupole_coupling_size_MHz": 4.88, "highest_NQR_line_MHz": 2.44}}}, "structure": {"cell": {"a": 2.617, "c": 6.279}, "sites": [["Rh", "1a", 0, 0, 0], ["Cu", "2d", "1/3", "2/3", 0.3408]], "relaxed_in": "r²SCAN", "starting_structure": "a calculated one from the Alexandria database"}, "ground_state": {"method": "r²SCAN", "program": "dft", "energy_above_hull_meV_per_atom": 34, "magnetic_order": "antiferromagnetic", "kind_of_order_is_decided_in_this_method": false}, "notes_on_the_results": {"notes": ["By Löwdin's projections, Cu's d orbitals hold 9.77 electrons, and dxy + dx²−y² − (dxz + dyz)/2 − dz² is +0.03, with z along the axis of Vzz. These counts move charge from anions to cations, so they compare only between sites with like neighbours, and to about 0.03 electron. A positive imbalance makes Vzz more positive, but uneven p orbitals, which aren't counted, often outweigh it.", "At Rh, a coarser mesh of k-points may change the gradient by up to a quarter, or by 0.04 × 10²¹ V/m² where it is small.", "The remaining notes are on the crystal's structure and ground state.", "The magnetic order is undecided, since the lowest states are too close to rank with confidence. DFT often gives a metal weak moments that the real one lacks, so this one's may not be real."]}, "run_times": {"this_property": ["r²SCAN single point with electric field gradients, 2 runs (6 atoms, spin-polarised): 22 s (2,880 k-points) and 42 s (6,727 k-points) on 16 vCPUs (AMD EPYC).", "r²SCAN single point (6 atoms, 3,528 k-points, spin-polarised): 31 s on 16 vCPUs (AMD EPYC).", "Together these used 25 vCPU-minutes."]}}